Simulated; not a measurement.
{"formula": "Sr2CuGaO3S", "space_group": "P4/nmm", "property": "elastic stiffness", "method": {"name": "r²SCAN, from the stresses under strains of about 1% with the atoms relaxed, at 0 K", "program": "dft", "known_error": "In our tests of r²SCAN on semiconductors and insulators without moments, the bulk modulus was typically 6% from the measured one (167 crystals), and the shear modulus 4%, mostly too high (57)."}, "notes": ["The constants are the independent ones, in Voigt's notation, with x along a and y in the plane of a and b.", "The first three moduli are a polycrystal's, as Hill's means of Reuss's and Voigt's bounds, and they give the sound speeds and the Debye temperature. The hydrostatic bulk modulus is a single crystal's, in the limit of zero pressure. The minimum conductivity is Cahill's estimate of what vibrations alone would carry in the same solid fully disordered, at high temperature, and isn't the crystal's.", "An elastically stable crystal can still have unstable vibrations.", "The remaining notes are on the crystal's structure and ground state.", "r²SCAN puts Cu's and Ag's filled d levels too high, so such a compound's gap is typically 0.8 to 1.5 eV too narrow, and can close."], "structure": {"origin_choice": 2, "cell": {"a": 3.858, "c": 15.749}, "sites": [["Sr", "2c", 0.25, 0.25, 0.1843], ["Sr", "2c", 0.25, 0.25, 0.4133], ["Cu", "2a", 0.75, 0.25, 0], ["Ga", "2c", 0.25, 0.25, 0.6884], ["O", "2c", 0.25, 0.25, 0.5693], ["O", "4f", 0.75, 0.25, 0.2884], ["S", "2c", 0.25, 0.25, 0.9099]], "relaxed_in": "r²SCAN", "starting_structure": "a calculated one from the Materials Project"}, "values": {"bulk_modulus_GPa": 104, "shear_modulus_GPa": 58.7, "young_modulus_GPa": 148, "poisson_ratio": 0.26, "elastically_stable": true, "elastic_constants_GPa": {"C11": 182, "C12": 95.7, "C13": 61.8, "C33": 148, "C44": 60.1, "C66": 82.8}, "density_g_per_cm3": 5.5, "hydrostatic_bulk_modulus_GPa": 103, "bulk_modulus_bounds_GPa": [103, 106], "shear_modulus_bounds_GPa": [57.2, 60.2], "universal_anisotropy_index": 0.29, "bulk_over_shear_modulus": 1.77, "young_moduli_along_x_y_z_GPa": [125, 125, 121], "linear_compressibilities_along_x_y_z_per_TPa": [2.57, 2.57, 4.6], "longitudinal_sound_speed_km_per_s": 5.76, "transverse_sound_speed_km_per_s": 3.27, "mean_sound_speed_km_per_s": 3.63, "debye_temperature_K": 442, "minimum_lattice_thermal_conductivity_W_per_m_K": 1.1}, "ground_state": {"method": "r²SCAN", "program": "dft", "energy_above_hull_meV_per_atom": 15, "magnetic_order": "none"}, "run_times": {"this_property": ["r²SCAN relaxation in a fixed cell for the elastic constants, 5 runs (16 atoms, 98 k-points): from 10 s (2 steps) to 16 s (5 steps) on 16 vCPUs (AMD EPYC), summing to 71 s."]}}